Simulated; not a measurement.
{"formula": "Rb2Pb(CO3)2", "space_group": "R-3m", "property": "electric field gradients and quadrupole couplings", "method": {"name": "r²SCAN", "program": "dft", "known_error": "In our tests on 74 crystals, 83 quadrupole couplings of various elements lay typically 10% from the measured ones, and within 25% four times in five, though small ones can be far off."}, "notes": ["The gradients are for atoms at rest. Vzz is the tensor's principal value of largest size. A coupling is the size of eQVzz/h, for the isotope's tabulated quadrupole moment Q (Stone, IAEA, INDC(NDS)-0833, 2021).", "Spin–orbit coupling is left out, which can move the gradients at and beside Pb. In our tests it moved some heavy elements' by next to nothing, and Bi's in Bi₂Se₃ by over half.", "We haven't compared a gradient at Pb with measurement, so the known error doesn't cover it.", "The remaining notes are on the crystal's structure and ground state.", "The gap in r²SCAN is typically 20 to 30% too narrow, by our tests.", "With spin–orbit coupling a gap in r²SCAN is usually too narrow, so it needn't be nearer the real one than the gap without."], "caution": "Some of these results are doubtful; see the notes after them.", "values": {"sites": {"Rb": {"Vzz_1e21_V_per_m2": 4.99, "asymmetry": 0.0, "Vzz_axis": "along c", "isotope": "87Rb", "quadrupole_coupling_size_MHz": 16.1, "highest_NQR_line_MHz": 8.06}, "Pb": {"Vzz_1e21_V_per_m2": 5.54, "asymmetry": 0.0}, "C": {"Vzz_1e21_V_per_m2": 2.94, "asymmetry": 0.0}, "O": {"Vzz_1e21_V_per_m2": -12.9, "asymmetry": 0.93, "isotope": "17O", "quadrupole_coupling_size_MHz": 7.96, "highest_NQR_line_MHz": 2.13}}}, "structure": {"cell": {"a": 5.59, "c": 19.659}, "sites": [["Rb", "6c", 0, 0, 0.2055], ["Pb", "3a", 0, 0, 0], ["C", "6c", 0, 0, 0.4153], ["O", "18h", 0.1334, 0.8666, 0.5839]], "relaxed_in": "r²SCAN", "starting_structure": "a calculated one, made by putting other elements into a structure from the Materials Project or the Crystallography Open Database and relaxing it with the learned potential PET-OMat"}, "ground_state": {"method": "r²SCAN", "program": "dft", "energy_above_hull_meV_per_atom": 16, "magnetic_order": "none"}, "notes_on_the_results": {"notes": ["Where the asymmetry is near 1, Vzz's sign and axis say little."]}, "run_times": {"this_property": ["r²SCAN single point with electric field gradients (11 atoms, 245 k-points): 5 s on 4 vCPUs (AMD EPYC)."]}}